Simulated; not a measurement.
{"formula": "Sr3CaS4", "space_group": "P4/mmm", "property": "phonon spectrum", "method": {"name": "harmonic phonons by finite displacements in r²SCAN+rVV10", "program": "Our DFT code for the forces and phonopy 4.13 for the interpolation, with our own scripts for the force constants and sums", "known_error": "In our tests of r²SCAN on insulators without moments, the highest optical frequency at Γ, without any longitudinal shift, was typically 1.3% from the measured one (91 crystals) and the entropy at 298 K 1.2% (62), with nine in ten within about 6 and 4%, but one soft polar mode was 30% too low."}, "notes": ["The force constants are from frozen waves at 8 distinct wavevectors, on a superlattice that is at least 11 Å across.", "The LO–TO splitting is from Born charges and ε∞ found by perturbation theory in our DFT code with r²SCAN.", "The optical frequencies at Γ are without the shift of the longitudinal modes.", "The sums over the modes are given whether or not the crystal survives to each temperature, and leave out anharmonicity and thermal expansion.", "An instability between the calculated wavevectors could be missed, as could a weak one to a uniform strain.", "The Debye temperature is that of a Debye spectrum with the same mean frequency, and can lie far from the usual one, which rests on the sound waves.", "The dispersion's lines are in the reciprocal axes of the conventional cell, and run from Γ up to the wave that doubles the primitive cell. A point with * is interpolated, which is least sure for the lowest branches, and can make a real mode imaginary. At ζ = 0 the longitudinal modes have their shift for that direction.", "The remaining notes are on the crystal's structure and ground state.", "The gap in r²SCAN+rVV10 is typically 20 to 30% too narrow, by our tests."], "structure": {"cell": {"a": 4.203, "c": 11.861}, "sites": [["Sr", "1a", 0, 0, 0], ["Sr", "2h", 0.5, 0.5, 0.2536], ["Ca", "1b", 0, 0, 0.5], ["S", "1c", 0.5, 0.5, 0], ["S", "1d", 0.5, 0.5, 0.5], ["S", "2g", 0, 0, 0.2566]], "relaxed_in": "r²SCAN+rVV10", "starting_structure": "a calculated one from the Open Quantum Materials Database"}, "values": {"has_imaginary_modes": false, "highest_frequency_cm-1": 322, "optical_frequencies_at_gamma_cm-1": [65, 65, 72, 72, 101, 101, 130, 137, 162, 162, 167, 193, 210, 210, 216, 216, 218, 218, 235, 246, 286], "highest_longitudinal_frequency_at_gamma_cm-1": 322, "frequencies_at_zone_boundary_cm-1": {"Z": [38, 38, 40, 40, 80, 82, 82, 84, 100, 100, 146, 162, 162, 177, 210, 210, 216, 216, 218, 218, 226, 240, 276, 319], "M": [88, 92, 92, 95, 117, 117, 128, 128, 139, 153, 153, 157, 179, 179, 198, 202, 207, 225, 225, 233, 233, 239, 239, 252], "X": [97, 99, 114, 115, 116, 118, 123, 134, 146, 157, 170, 173, 191, 202, 204, 209, 210, 214, 217, 232, 237, 258, 266, 271], "R": [99, 106, 112, 115, 115, 116, 123, 133, 146, 167, 174, 175, 181, 204, 204, 207, 208, 209, 210, 232, 235, 262, 268, 274], "A": [99, 99, 104, 107, 107, 110, 119, 132, 132, 150, 153, 153, 179, 179, 194, 209, 210, 224, 224, 235, 235, 238, 238, 253]}, "dispersion_cm-1": {"(ζ, 0, 0)": {"ζ = 0": [0, 0, 0, 65, 65, 72, 72, 101, 101, 130, 137, 162, 167, 178, 193, 210, 216, 216, 216, 218, 235, 246, 286, 306], "ζ = 1/8*": [28, 37, 55, 74, 80, 81, 88, 105, 115, 130, 141, 161, 167, 178, 194, 209, 214, 216, 217, 217, 238, 252, 286, 302], "ζ = 1/4*": [55, 71, 92, 96, 103, 103, 109, 115, 131, 142, 156, 159, 172, 180, 197, 206, 211, 214, 216, 223, 239, 258, 283, 291], "ζ = 3/8*": [79, 98, 107, 108, 111, 116, 122, 133, 141, 150, 164, 171, 184, 199, 202, 204, 211, 211, 212, 230, 238, 258, 276, 277], "ζ = 1/2": [97, 99, 114, 115, 116, 118, 123, 134, 146, 157, 170, 173, 191, 202, 204, 209, 210, 214, 217, 232, 237, 258, 266, 271]}, "(ζ, ζ, 0)": {"ζ = 0": [0, 0, 0, 65, 65, 72, 72, 101, 101, 130, 137, 162, 167, 178, 193, 210, 216, 216, 216, 218, 235, 246, 286, 306], "ζ = 1/8*": [38, 38, 76, 82, 85, 93, 97, 114, 121, 130, 144, 164, 168, 175, 194, 210, 213, 215, 220, 222, 238, 254, 284, 294], "ζ = 1/4": [68, 68, 97, 107, 110, 116, 132, 137, 137, 141, 163, 168, 175, 176, 198, 209, 215, 219, 226, 230, 235, 247, 263, 271], "ζ = 3/8*": [85, 86, 100, 112, 117, 123, 125, 127, 150, 150, 166, 167, 175, 178, 202, 206, 209, 224, 230, 231, 232, 237, 241, 257], "ζ = 1/2": [88, 92, 92, 95, 117, 117, 128, 128, 139, 153, 153, 157, 179, 179, 198, 202, 207, 225, 225, 233, 233, 239, 239, 252]}, "(0, 0, ζ)": {"ζ = 0": [0, 0, 0, 65, 65, 72, 72, 101, 101, 131, 137, 162, 162, 169, 210, 210, 216, 216, 218, 218, 233, 246, 265, 322], "ζ = 1/8*": [10, 10, 22, 61, 61, 75, 75, 101, 101, 126, 139, 162, 162, 171, 210, 210, 216, 216, 218, 218, 233, 244, 267, 322], "ζ = 1/4*": [20, 20, 43, 55, 55, 78, 78, 100, 100, 114, 142, 162, 162, 174, 210, 210, 216, 216, 218, 218, 230, 242, 272, 321], "ζ = 3/8*": [30, 30, 47, 47, 63, 81, 81, 99, 100, 100, 145, 162, 162, 176, 210, 210, 216, 216, 218, 218, 227, 240, 275, 320], "ζ = 1/2": [38, 38, 40, 40, 80, 82, 82, 84, 100, 100, 146, 162, 162, 177, 210, 210, 216, 216, 218, 218, 226, 240, 276, 319]}}, "density_of_states": {"bin_width_cm-1": 20, "percent_of_modes": [0, 0, 1, 3, 8, 14, 9, 8, 12, 3, 18, 12, 5, 4, 2, 1]}, "mean_frequency_cm-1": 171, "mean_frequency_by_element_cm-1": {"Sr": 128, "Ca": 161, "S": 206}, "debye_temperature_of_the_mean_frequency_K": 328, "widest_gap_cm-1": 0, "zero_point_energy_meV_per_atom": 31.8, "vibrational_free_energy_meV_per_atom": {"50 K": 31, "100 K": 28, "200 K": 11, "298 K": -18, "600 K": -148, "1000 K": -381}, "vibrational_entropy_J_per_K_mol_atoms": {"50 K": 2.6, "100 K": 10.1, "200 K": 23.3, "298 K": 32.3, "600 K": 49.2, "1000 K": 61.8}, "isochoric_heat_capacity_J_per_K_mol_atoms": {"50 K": 6.3, "100 K": 15.5, "200 K": 21.8, "298 K": 23.4, "600 K": 24.6, "1000 K": 24.8}, "isochoric_specific_heat_at_298_K_J_per_g_K": 0.435, "mean_on_site_force_constant_N_per_m": {"Sr": 95, "Ca": 66, "S": 84}, "rms_displacement_along_one_axis_at_298_K_Å": {"Sr": 0.088, "Ca": 0.101, "S": 0.092}, "rms_displacement_along_one_axis_at_0_K_Å": {"Sr": 0.041, "Ca": 0.054, "S": 0.053}, "rms_displacement_by_axis_at_298_K_Å": {"Sr": {"c": 0.09, "perpendicular to c": 0.087}, "Ca": {"c": 0.091, "perpendicular to c": 0.105}, "S": {"c": 0.091, "perpendicular to c": 0.092}}}, "ground_state": {"method": "r²SCAN+rVV10", "program": "our DFT code", "energy_above_hull_meV_per_atom": 19, "magnetic_order": "none"}, "repeats": [{"of": "harmonic phonons", "report": ["VASP repeated the harmonic phonons with r²SCAN+rVV10, on our DFT code's structure, at all its wavevectors. The Born charges and ε∞ are our DFT code's.", "Stability of the harmonic phonons in r²SCAN+rVV10: no mode is imaginary at the wavevectors that were calculated, and the interpolation finds none between them, though it can miss a weak instability to a uniform strain.", "At Γ the optical modes are at 65 (×2), 72 (×2), 101 (×2), 130, 137, 162 (×2), 167, 192, 210 (×2), 216 (×2), 217 (×2), 235, 246 and 286 cm⁻¹. That is without the field of a longitudinal wave, with which the highest is 322 cm⁻¹. No mode elsewhere is higher.", "On the zone's boundary, where a wave doubles the cell, the lowest mode at each point is 38 cm⁻¹ at Z, 88 cm⁻¹ at M, 97 cm⁻¹ at X, 99 cm⁻¹ at R and 99 cm⁻¹ at A. The softest has 75% of its kinetic energy on Sr and 25% on S, and moves the atoms mostly perpendicular to c.", "The spectrum has no gap wider than 6 cm⁻¹.", "The mean frequency is 171 cm⁻¹. By element it is 128 for Sr, 160 for Ca and 206 for S. At 298 K the root-mean-square displacement along one axis, averaged over all directions, is 0.088 Å for Sr, 0.101 Å for Ca and 0.092 Å for S.", "The zero-point energy is 31.8 meV per atom, and the vibrational free energy, with it, is −18 meV per atom at 298 K, −148 at 600 K and −381 at 1000 K. At 298 K the entropy is 32.3 and the heat capacity at constant volume 23.4 J/(K·mol of atoms), which is 94% of 3R. These leave out anharmonicity and thermal expansion.", "For this check both codes moved the atoms by about 0.025 Å, and not the first run's 0.003, so our test by energy that the electrons kept their state is looser. VASP's energy at rest isn't tested, since the codes' energies can't be compared.", "VASP repeated the forces on our DFT code's structure."], "run_times": {"this_calculation": ["Our DFT code, r²SCAN+rVV10 single point, 40 runs: from 4 s (8 atoms, 128 k-points) to 84 s (32 atoms, 32 k-points) on 16 vCPUs, summing to 12 min.", "phonopy, phonon spectrum and thermal properties from given force constants (8 atoms): 2 s on 4 vCPUs (AMD EPYC)."]}}], "notes_on_the_results": {"notes": ["The zone's boundary is listed only where a wave doubles the cell. The softest mode there has 75% of its kinetic energy on Sr and 25% on S, and moves the atoms mostly perpendicular to c.", "The spectrum has no gap wider than 6 cm⁻¹."]}, "run_times": {"this_property": ["Our DFT code, r²SCAN+rVV10 single point (8 atoms, 128 k-points): 16 s on 4 vCPUs (Intel Xeon).", "Our DFT code, r²SCAN+rVV10 single point, 40 runs: from 5 s (8 atoms, 128 k-points) to 53 s (32 atoms, 32 k-points) on 16 vCPUs, summing to 12 min.", "Our DFT code, r²SCAN DFPT permittivity and Born charges with their ground state (8 atoms, 100 k-points, further k-points of its own for the field's response): 17 s on 16 vCPUs (Intel Xeon).", "phonopy, phonon spectrum and thermal properties from given force constants (8 atoms): 2 s on 4 vCPUs (AMD EPYC).", "phonopy, phonon density of states from given force constants (8 atoms): 2 s on 4 vCPUs (AMD EPYC).", "phonopy, phonon dispersion from given force constants (8 atoms): 1 s on 4 vCPUs (AMD EPYC).", "Together these used 3.4 vCPU-hours."]}}